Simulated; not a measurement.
{"formula": "RbMgCl3·6H2O", "space_group": "C2/c", "property": "band gap", "method": {"name": "HSE06, without phonons or spin–orbit coupling, but for the values that name the coupling", "program": "dft"}, "structure": {"cell": {"a": 9.312, "b": 9.546, "c": 13.312, "beta": 90.13}, "sites": [["Rb", "4e", 0, 0.4989, 0.25], ["Mg", "4a", 0, 0, 0], ["O", "8f", 0.0888, 0.0112, 0.6413], ["O", "8f", 0.0938, 0.1879, 0.464], ["O", "8f", 0.1809, 0.1026, 0.9494], ["H", "8f", 0.0614, 0.2819, 0.4811], ["H", "8f", 0.1225, 0.0703, 0.1784], ["H", "8f", 0.135, 0.0923, 0.6717], ["H", "8f", 0.1529, 0.1983, 0.4043], ["H", "8f", 0.1951, 0.1528, 0.8865], ["H", "8f", 0.2237, 0.4212, 0.0259], ["Cl", "4b", 0, 0.5, 0], ["Cl", "8f", 0.2457, 0.2406, 0.254]], "relaxed_in": "r²SCAN", "starting_structure": "a calculated one from the Materials Project"}, "values": {"band_gap_eV": 6.68, "gap_type": "direct", "valence_top_at": "Γ", "conduction_bottom_at": "Γ", "least_direct_gap_eV": 6.68, "band_gap_with_spin_orbit_eV": 6.67}, "ground_state": {"method": "r²SCAN", "program": "dft", "energy_above_hull_meV_per_atom": 0, "band_gap_eV": 5.84, "magnetic_order": "none"}, "notes_on_the_results": {"notes": ["The gap with spin–orbit coupling is HSE06's, less the 0.01 eV that the coupling takes from the gap in r²SCAN on this structure.", "The remaining notes are on the crystal's structure and ground state.", "The crystal's relaxation began in space group P1 with 46 atoms in the primitive cell, and ended within 0.03 Å of the higher symmetry of space group C2/c."], "on_the_method": {"known_error": "In our tests on 19 crystals other than halides to which it gave over 6 eV, HSE06 missed the measured gap, mostly an edge of absorption, by 0.65 eV on average, and was usually too narrow."}}, "run_times": {"this_property": ["HSE06 single point with band energies (46 atoms, 8 k-points, bands at 5 k-points): 63 s on 16 vCPUs (Intel Xeon).", "r²SCAN+SOC single point with band energies (46 atoms, 16 k-points, with a search for the band edges over many further k-points): 52 s on 16 vCPUs (Intel Xeon).", "Together these used 31 vCPU-minutes.", "Of these, the runs added for a study of the band edges with spin–orbit coupling (methods run: r²SCAN+SOC) used 14 vCPU-minutes.", "A calculation may also rest on runs that weren't added for it."]}}